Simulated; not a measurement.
{"formula": "TiN", "space_group": "Fm-3m", "property": "the elastic constants, and the bulk, shear and Young's moduli", "method": {"name": "small strains, starting from the crystal as relaxed in revPBE", "program": "our DFT code", "run_in": "revPBE", "as_run": ["Our DFT code strained the relaxed crystal, in revPBE."], "in_general": "The cell is strained slightly along each independent direction, its atoms are relaxed, and the elastic constants are read from the stresses, in the ground state's own method and magnetic order. The moduli are Hill's means for a dense polycrystal at 0 K. They say how a perfect crystal gives at first, and nothing of when it yields or breaks. Our DFT code, VASP or ABINIT gives the forces and stresses, and our own scripts fit the constants to them. Outside our DFT code they also relax the atoms, and they correct VASP's stress for its cutoff."}, "notes": ["Our DFT code strained the relaxed crystal, in revPBE."], "values": {"bulk_modulus_in_GPa": 267, "shear_modulus_in_GPa": 181, "Young's_modulus_in_GPa": 443}, "structure": {"cell": {"a": 4.266}, "sites": [["Ti", "4a", 0, 0, 0], ["N", "4b", 0.5, 0.5, 0.5]], "relaxed_in": "revPBE", "starting_structure": "a measured one from the Crystallography Open Database"}, "notes_on_the_results": {"notes": ["Elastic constants in GPa (atoms relaxed under strains of about 2%): C₁₁ = 554, C₁₂ = 124, C₄₄ = 161.", "A polycrystal, by Hill's mean: bulk modulus 267 GPa, shear modulus 181 GPa, Young's modulus 443 GPa, Poisson's ratio 0.22."]}, "run_times": {"this_calculation": ["Our DFT code, revPBE relaxation in a fixed cell for the elastic constants, 2 runs (2 atoms, 27×27×27 k-mesh, 1 step): 3 s each on 16 vCPUs (Intel Xeon)."]}}